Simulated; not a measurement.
{"formula": "Rb2AmBr6", "space_group": "C2/m", "property": "orbital make-up of the electronic states", "method": {"name": "r²SCAN+rVV10, with Löwdin's projections of the states", "program": "our DFT code", "known_error": "In our tests on 61 crystals, our DFT code and VASP agreed within 0.05 eV on a centre and 1 point on a share nine times in ten, but another choice of orbitals often changes a share by 10 to 60% of itself, and typically moves a centre by 0.1 eV, or by 0.3 for an early metal's d and 0.7 for a metal's p."}, "notes": ["Our DFT code projects the states on free atoms' orbitals, made orthogonal by Löwdin's method, and our own script averages over energy, so counts and shares are approximate.", "A shell's centre is the mean energy of the middle 80% of its filled states, over all its element's atoms, and its marks are the means around their 10% and 90% points. Its count includes its share of the bonds, so a formally empty shell has one too.", "Energies are from the valence-band top, and states are counted down to −12 eV, or −17 for Rb 4p, Am 6d and Br 4p. A shell may have gaps between its marks, so its centre is a mean and needn't be a level. Weight in a distant band can pull a mark far out, and the centre too.", "In reality the 5f states of Am are much changed by spin–orbit coupling and by correlation, which are left out, so their figures are only a rough guide.", "The shares of the highest filled and the lowest empty state are means over any states that are degenerate with them. Those within 0.3 eV can differ, since a flatter band nearby can outweigh that state.", "The rest of the states lies in shells that aren't named, such as most elements' outer s, or in no orbital, as between the atoms. Most metals' empty p shells aren't projected on, so their neighbours' counts and shares take in part of that weight.", "The d shell of Am is wide enough to take in part of the neighbours' states, so its weight in the filled states can be too high.", "These states are calculated without spin–orbit coupling, which would split Br 4p and Rb 4p.", "The remaining notes are on the crystal's structure and ground state.", "Nearly all the compounds of Am from which the hull is built are copies of like elements' compounds, so a missing competing phase is likelier than usual.", "A partly filled 5f shell has several states in r²SCAN, and a calculation can end in one that is up to 0.1 eV per atom above the lowest, with another gap and another ranking of the magnetic orders. An order of the 5f electrons can distort a crystal far more here than it really does: in our tests it strained a cubic one by 3.5%. In our tests against measurement, r²SCAN bound trivalent americium too weakly, by about 0.8 eV for each Am atom, and tetravalent by 0.4. So it can make americium divalent where it really isn't.", "r²SCAN puts the filled 5f levels of americium too high and the empty ones too low, so the real gap may be much wider than r²SCAN's, as it was by 1.5 to 2 eV in our tests of three dioxides.", "r²SCAN+rVV10 can choose the wrong magnetic order, or give one to a crystal that really has none."], "caution": "The crystal's structure or ground state is in some doubt; see the notes after the results.", "values": {"filled_shells": {"Rb 4p": {"electrons_per_atom": 6.0, "centre_eV": -9.68, "lower_mark_eV": -9.7, "upper_mark_eV": -9.7}, "Am 6d": {"electrons_per_atom": 2.2, "centre_eV": null, "lower_mark_eV": null, "upper_mark_eV": -1.5}, "Am 5f": {"electrons_per_atom": 6.1, "centre_eV": -1.33, "lower_mark_eV": -2.1, "upper_mark_eV": -0.5}, "Br 4p": {"electrons_per_atom": 5.4, "centre_eV": -1.62, "lower_mark_eV": -2.7, "upper_mark_eV": -0.6}}, "shares_within_0.3_eV_of_the_valence_band_top_percent": {"Br 4p": 71, "Am 5f": 27, "the rest": 2}, "shares_within_0.3_eV_of_the_conduction_band_bottom_percent": {"Am 5f": 59, "Br 4p": 39, "the rest": 2}, "shares_of_the_highest_filled_state_percent": {"Br 4p": 70, "Am 5f": 28, "the rest": 2}, "shares_of_the_lowest_empty_state_percent": {"Am 5f": 70, "Br 4p": 27, "the rest": 3}, "other_spins_edge_below_the_valence_band_top_eV": 0.37, "other_spins_edge_above_the_conduction_band_bottom_eV": 2.55, "top_and_bottom_have_opposite_spins": false}, "structure": {"cell": {"a": 13.189, "b": 7.568, "c": 6.214, "beta": 92.43}, "sites": [["Rb", "4i", 0.3303, 0, 0.7553], ["Am", "2a", 0, 0, 0], ["Br", "4i", 0.175, 0, 0.2673], ["Br", "8j", 0.0865, 0.2594, 0.7616]], "relaxed_in": "r²SCAN+rVV10", "starting_structure": "a guess, made by putting other elements into a structure that a learned potential had relaxed, and scaling its cell"}, "ground_state": {"method": "r²SCAN+rVV10", "program": "our DFT code", "energy_above_hull_meV_per_atom": 49, "magnetic_order": "ferromagnetic", "kind_of_order_is_decided_in_this_method": false}, "notes_on_the_results": {"notes": ["Part of Am 6d lies far down, among the s bands, which pull its lower mark down to −13.9 eV, and can pull its centre too, which comes out at −4.56 eV, so neither is given as a value.", "The highest energy at which Rb 4p holds most of the states is −9.66 eV, and the next band begins 6.15 eV above that.", "The remaining notes are on the crystal's structure and ground state.", "The crystal's relaxation began in space group P-3m1 with 9 atoms in the primitive cell, and didn't keep that symmetry.", "Another structure of this formula, one built by analogy with a form of Rb₂CeBr₆, in space group P2_1/c, lies 12 meV per atom below the crystal.", "The ground state's moments on americium are the spins alone, without the orbital moments that spin–orbit coupling brings. The real moments on americium, and their order, may be quite different, or they may vanish.", "The magnetic order is undecided, since the lowest states are too close to rank with confidence.", "The gap depends on the order: in r²SCAN+rVV10 and on the same k-points, another state, with opposed spins and no net moment, has a gap that is 0.11 eV wider."]}, "run_times": {"this_property": ["Our DFT code, r²SCAN+rVV10 single point with density of states (9 atoms, 5×5×5 k-mesh, 9×9×9 k-mesh for the density of states, spin-polarised): 85 s on 16 vCPUs (Intel Xeon)."]}}